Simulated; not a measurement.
{"property": "core-level binding energies and their shifts (XPS)", "surface": "bare Ru(0001)", "species": "What this step leaves on the surface.", "step": "Dissociative adsorption, on bare Ru(0001): Ni(CO)₄ dissociates at its bond to CO", "equation": "Ni(CO)₄ → Ni(CO)₃* + CO*", "notation": "A star marks what is bound to the surface. CO is carbonyl.", "molecules": ["Ni(CO)₄, tetracarbonylnickel"], "structure_from": "r²SCAN+rVV10 in our DFT code relaxed it, after a search with a learned potential. In that functional the step's energy is -4.58 eV, where a negative one is downhill. That doesn't show that the step occurs, and the product may have lower forms.", "series": ["Core levels after a step on several surfaces: Ni(CO)₄ dissociates at its bond to CO, changing the surface"], "slab": "The slab was cut from the bulk crystal, with 4 atomic layers. The lowest 2 are held at the bulk's places. Here its cell has 64 Ru, Ni, 4 C and 4 O in all, on 1.01 nm², which makes 0.99 of the added species per nm².", "definition": "A binding energy is the energy that takes one electron out of that atom's core shell, with the other electrons relaxed and the nuclei held, as in the main line of an X-ray photoelectron spectrum (XPS). It counts from the Fermi level. For a shift from a gas, the clean face's work function is added. A shift is this line less the other, so that a positive one is a higher binding energy. Its initial-state part is the change in the depth of the shell's Kohn–Sham level without a hole, and its final-state part is the rest, which is negative where the hole is better screened. Satellites, multiplets and vibrations are left out.", "method": "Plane-wave PAW DFT in VASP 6.6.1, in r²SCAN, RPBE and PBEsol, all on that one structure, with a cutoff of 450 eV, real-space projectors, Gaussian smearing of 0.15 eV, a shifted 3×3 mesh, and the Coulomb kernel cut off across the vacuum. The PAW files are Ru, Ni, C and O. Each energy is the difference of two self-consistent total energies, with and without the hole (ΔSCF). The hole is spherical and has no spin, and the rest of the core is frozen. The runs have no spin. The electron goes to the Fermi level. Our own classical correction, for a charge and its mirror image with the calculated dipole, takes out the repulsion of the hole's periodic images. Charges are Bader's, from critic2, and count the hole's own. They're only a rough guide to a shift, since a hole makes its atom's basin swell, and the border between two atoms of one element moves easily. So a species' gain of Bader electrons overstates what the hole draws from the slab, most of all where its atom is bonded to the surface. A bond here is a distance within about 0.4 Å of the sum of two covalent radii.", "scale": "The calculation gives only differences, so each functional is made to match one measured line of each element, which no shift depends on: Ni 2p3/2 at 852.8 eV from the Fermi level in NiAl (as given by Hsu et al., 1988); C 1s at 290.84 eV in CH4 gas (as given by Wang and Chong, 2025); O 1s at 539.9 eV in H2O gas (as given by Ozaki et al., 2016); Ru 3d5/2 at 280 eV from the Fermi level in ruthenium (as given by the X-Ray Data Booklet).", "known_errors": "Our lab check was on faces of metals, clean and with atoms or small molecules. r²SCAN missed 19 measured shifts of the substrate's own top atoms by 0.07 eV on average, or 20% of their mean size (RPBE by 0.06 eV and PBEsol by 0.06 eV), and by 0.1 at most, and had the right sign in 15 of the 15 of 0.2 eV or more. It missed 34 binding energies by 0.20 eV on average, or 0.05% (RPBE by 0.26 eV and PBEsol by 0.27 eV), and by 0.7 at most. In a change of those from one species or surface to another it missed by 0.29 eV, or 23% of the changes' mean size. That met our own marks. It had no case like this one, with such a species on this sort of substrate, so these values' errors may be larger. A transition metal's own line in a compound is less sure: r²SCAN missed 6 measured shifts of Ti, Cr, Fe and Co between gases by 0.45 eV on average, or 18% (HSE06 by 0.30 eV). The scale of Ni is set in a metallic crystal, and carries over to other materials less well. On such scales r²SCAN's binding energies of gases were off from measurements by -0.1 to +0.1 eV for Sn, -1.2 to -0.3 eV for Ti, -1.1 to -0.3 eV for Cr, +0.3 to +0.4 eV for Fe and +0.2 to +0.9 eV for Co (at most 0.3%), and no other element was tested. A distance between such a line and another element's has that error too, and shifts between like compounds should be surer. On the molecules by which we chose the PAW files, r²SCAN's shifts differed on average from those of all-electron PySCF, whose whole core relaxes, by 0.08 eV for Ni (8%; 3 molecules; 0.23 eV in the final-state part alone), 0.05 eV for C (1%; 10 molecules; 0.03 eV in the final-state part alone), 0.03 eV for O (2%; 8 molecules; 0.05 eV in the final-state part alone) and 0.34 eV for Ru (5%; 3 molecules; 0.07 eV in the final-state part alone). In tests on Al, Cu or Ru, a line moved by 0.02 eV on average and 0.07 at most with the holes twice as far apart, at the same coverage (6 holes, in PBEsol); by 0.01 eV on average and 0.02 at most with a finer k-mesh (6 holes, in PBEsol); by 0.04 eV on average and 0.14 at most with a cutoff of 600 eV and exact projectors (6 holes, in r²SCAN). At the top of a tall species the holes' distance moved one by 0.11 eV. No thicker slab of a metal was tested. No shift of a surface species from a free molecule was checked against measurements, and such a one also has the error of the face's vacuum level. The lines are for this coverage, and include the field of the species in the other cells. In three PBEsol tests outside metals, a quarter of the coverage moved a line by 0.14 to 0.37 eV, or 14 to 27% of the species' change to the vacuum level. A line also depends on its structure: bonds 0.02 Å shorter moved one molecule's Hf 4f by 0.22 eV.", "doubts_on_the_structure": ["Each line's atom is described by its bonds in the structure that was used."], "substrate": {"about": "Its own lines are of a hole in a supercell of 96 atoms of the bulk crystal, at the slab's calculated lattice. The scales' crystals have lattices of their own, so even a pure metal's line can differ a little from the one that sets its scale.", "binding_energy_eV": {"Ru 3d5/2": {"r²SCAN": 279.99, "RPBE": 280.0, "PBEsol": 279.99}}, "clean_face's_work_function_eV": {"r²SCAN": 5.05, "RPBE": 4.87, "PBEsol": 5.17}, "work_function_with_the_species_in_r²SCAN_eV": 5.61}, "lines": [{"line": "Ni 2p3/2", "atom": "Ni1", "which_is": "Ni in C3NiO3, bonded to 3 C, and to 3 Ru of the surface", "atoms_like_it_with_itself": 1, "bond_lengths_ang": {"C": [1.75, 2.11, 2.11], "surface Ru": [2.41, 2.56, 2.56]}, "height_over_the_clean_face's_outermost_heavy_atom_ang": 2.0, "binding_energy_eV": {"r²SCAN": 852.64, "RPBE": 852.66, "PBEsol": 852.66}, "shifts": [{"from": "free Ni(CO)4's Ni bonded to 4 C", "eV": {"r²SCAN": -4.13, "RPBE": -4.12, "PBEsol": -3.94}, "initial-state_part_in_r²SCAN_eV": -1.47, "final-state_part_in_r²SCAN_eV": -2.66}], "in_r²SCAN": {"bader_charge_without_and_with_the_hole_e": [0.36, 0.46], "species'_gain_of_bader_electrons_with_the_hole": 0.84, "correction_for_the_hole's_images_already_included_eV": 0.0}}, {"line": "C 1s", "atom": "C2", "which_is": "C in CO, bonded to O, and to Ru of the surface", "atoms_like_it_with_itself": 1, "bond_lengths_ang": {"O": [1.15], "surface Ru": [1.88]}, "height_over_the_clean_face's_outermost_heavy_atom_ang": 2.0, "binding_energy_eV": {"r²SCAN": 285.57, "RPBE": 285.42, "PBEsol": 285.62}, "shifts": [{"from": "free Ni(CO)4's C bonded to O and Ni", "eV": {"r²SCAN": -3.4, "RPBE": -3.38, "PBEsol": -3.21}, "initial-state_part_in_r²SCAN_eV": -0.27, "final-state_part_in_r²SCAN_eV": -3.13}], "in_r²SCAN": {"bader_charge_without_and_with_the_hole_e": [0.9, 0.22], "species'_gain_of_bader_electrons_with_the_hole": 1.09, "correction_for_the_hole's_images_already_included_eV": 0.0}}, {"line": "O 1s", "atom": "O3", "which_is": "O in C3NiO3, bonded to C", "atoms_like_it_with_itself": 2, "bond_lengths_ang": {"C": [1.17]}, "height_over_the_clean_face's_outermost_heavy_atom_ang": 3.1, "binding_energy_eV": {"r²SCAN": 531.27, "RPBE": 531.25, "PBEsol": 531.32}, "shifts": [{"from": "free Ni(CO)4's O bonded to C", "eV": {"r²SCAN": -3.97, "RPBE": -3.96, "PBEsol": -3.81}, "initial-state_part_in_r²SCAN_eV": -0.78, "final-state_part_in_r²SCAN_eV": -3.19}], "in_r²SCAN": {"bader_charge_without_and_with_the_hole_e": [-1.12, -0.73], "species'_gain_of_bader_electrons_with_the_hole": 0.96, "correction_for_the_hole's_images_already_included_eV": -0.01}}, {"line": "O 1s", "atom": "O4", "which_is": "O in C3NiO3, bonded to C", "atoms_like_it_with_itself": 1, "bond_lengths_ang": {"C": [1.14]}, "height_over_the_clean_face's_outermost_heavy_atom_ang": 3.8, "binding_energy_eV": {"r²SCAN": 532.34, "RPBE": 532.3, "PBEsol": 532.37}, "shifts": [{"from": "free Ni(CO)4's O bonded to C", "eV": {"r²SCAN": -2.9, "RPBE": -2.91, "PBEsol": -2.77}, "initial-state_part_in_r²SCAN_eV": -0.12, "final-state_part_in_r²SCAN_eV": -2.78}], "in_r²SCAN": {"bader_charge_without_and_with_the_hole_e": [-1.12, -0.72], "species'_gain_of_bader_electrons_with_the_hole": 0.9, "correction_for_the_hole's_images_already_included_eV": -0.01}}, {"line": "C 1s", "atom": "C5", "which_is": "C in C3NiO3, bonded to O and Ni, and to Ru of the surface", "atoms_like_it_with_itself": 2, "bond_lengths_ang": {"O": [1.17], "Ni": [2.11], "surface Ru": [1.91]}, "height_over_the_clean_face's_outermost_heavy_atom_ang": 2.0, "binding_energy_eV": {"r²SCAN": 285.62, "RPBE": 285.5, "PBEsol": 285.71}, "shifts": [{"from": "free Ni(CO)4's C bonded to O and Ni", "eV": {"r²SCAN": -3.35, "RPBE": -3.3, "PBEsol": -3.13}, "initial-state_part_in_r²SCAN_eV": -0.07, "final-state_part_in_r²SCAN_eV": -3.28}], "in_r²SCAN": {"bader_charge_without_and_with_the_hole_e": [0.79, 0.12], "species'_gain_of_bader_electrons_with_the_hole": 1.07, "correction_for_the_hole's_images_already_included_eV": 0.0}}, {"line": "C 1s", "atom": "C6", "which_is": "C in C3NiO3, bonded to O and Ni", "atoms_like_it_with_itself": 1, "bond_lengths_ang": {"O": [1.14], "Ni": [1.75]}, "height_over_the_clean_face's_outermost_heavy_atom_ang": 3.1, "binding_energy_eV": {"r²SCAN": 285.79, "RPBE": 285.62, "PBEsol": 285.82}, "shifts": [{"from": "free Ni(CO)4's C bonded to O and Ni", "eV": {"r²SCAN": -3.18, "RPBE": -3.18, "PBEsol": -3.02}, "initial-state_part_in_r²SCAN_eV": -0.15, "final-state_part_in_r²SCAN_eV": -3.03}], "in_r²SCAN": {"bader_charge_without_and_with_the_hole_e": [0.98, 0.34], "species'_gain_of_bader_electrons_with_the_hole": 0.96, "correction_for_the_hole's_images_already_included_eV": 0.0}}, {"line": "O 1s", "atom": "O7", "which_is": "O in CO, bonded to C", "atoms_like_it_with_itself": 1, "bond_lengths_ang": {"C": [1.15]}, "height_over_the_clean_face's_outermost_heavy_atom_ang": 3.2, "binding_energy_eV": {"r²SCAN": 531.68, "RPBE": 531.67, "PBEsol": 531.73}, "shifts": [{"from": "free Ni(CO)4's O bonded to C", "eV": {"r²SCAN": -3.56, "RPBE": -3.54, "PBEsol": -3.4}, "initial-state_part_in_r²SCAN_eV": -0.73, "final-state_part_in_r²SCAN_eV": -2.83}], "in_r²SCAN": {"bader_charge_without_and_with_the_hole_e": [-1.13, -0.72], "species'_gain_of_bader_electrons_with_the_hole": 0.98, "correction_for_the_hole's_images_already_included_eV": -0.01}}, {"line": "Ru 3d5/2", "atom": "Ru8", "which_is": "surface Ru bonded to 9 Ru, and to C and Ni of the species", "atoms_like_it_with_itself": 2, "bond_lengths_ang": {"Ru": "2.67 to 2.81", "species C": [1.91], "species Ni": [2.56]}, "height_over_the_clean_face's_outermost_heavy_atom_ang": 0.1, "binding_energy_eV": {"r²SCAN": 279.92, "RPBE": 279.91, "PBEsol": 279.9}, "shifts": [{"from": "the substrate's own line", "eV": {"r²SCAN": -0.08, "RPBE": -0.08, "PBEsol": -0.1}, "initial-state_part_in_r²SCAN_eV": -0.2, "final-state_part_in_r²SCAN_eV": 0.12}], "in_r²SCAN": {"bader_charge_without_and_with_the_hole_e": [0.06, -0.24], "correction_for_the_hole's_images_already_included_eV": 0.0}}, {"line": "Ru 3d5/2", "atom": "Ru9", "which_is": "surface Ru bonded to 9 Ru, and to C of the species", "atoms_like_it_with_itself": 1, "bond_lengths_ang": {"Ru": "2.69 to 2.72", "species C": [1.88]}, "height_over_the_clean_face's_outermost_heavy_atom_ang": 0.1, "binding_energy_eV": {"r²SCAN": 279.92, "RPBE": 279.92, "PBEsol": 279.9}, "shifts": [{"from": "the substrate's own line", "eV": {"r²SCAN": -0.07, "RPBE": -0.08, "PBEsol": -0.1}, "initial-state_part_in_r²SCAN_eV": -0.24, "final-state_part_in_r²SCAN_eV": 0.17}], "in_r²SCAN": {"bader_charge_without_and_with_the_hole_e": [0.07, -0.24], "correction_for_the_hole's_images_already_included_eV": 0.0}}, {"line": "Ru 3d5/2", "atom": "Ru10", "which_is": "surface Ru bonded to 9 Ru, and to Ni of the species", "atoms_like_it_with_itself": 1, "bond_lengths_ang": {"Ru": "2.56 to 2.82", "species Ni": [2.41]}, "height_over_the_clean_face's_outermost_heavy_atom_ang": 0.0, "binding_energy_eV": {"r²SCAN": 279.77, "RPBE": 279.77, "PBEsol": 279.79}, "shifts": [{"from": "the substrate's own line", "eV": {"r²SCAN": -0.23, "RPBE": -0.23, "PBEsol": -0.21}, "initial-state_part_in_r²SCAN_eV": -0.16, "final-state_part_in_r²SCAN_eV": -0.07}], "in_r²SCAN": {"bader_charge_without_and_with_the_hole_e": [-0.03, -0.31], "correction_for_the_hole's_images_already_included_eV": 0.0}}], "agreement_of_the_functionals": {"shifts_whose_sign_they_agree_on": 8, "shifts_whose_sign_they_disagree_on": 0, "other_shifts_within_0.1_eV_of_zero_in_one_or_more": 2, "their_mean_span": "0.13 eV, or 5% of the shifts' mean size"}, "clean_face's_top_atoms'_binding_energies_in_r²SCAN_eV": ["Ru bonded to 9 Ru, 0.0 Å deep: 279.65", "Ru bonded to 12 Ru, 2.0 Å deep: 280.16"], "structure": {"about": "In Å, with z along the outward normal. The atoms with lines are numbered, and the rest of the species and the slab's nearest atoms follow.", "cell_ang": [[10.788, 0.0, 0.0], [-5.394, 9.343, 0.0], [0.0, 0.0, 21.0]], "atoms": ["Ni1 0.00 0.00 0.00", "C2 5.13 1.67 0.01", "O3 -0.11 2.60 1.08", "O4 1.96 -1.07 1.84", "C5 -1.88 -0.95 0.03", "C6 1.16 -0.64 1.15", "O7 5.11 1.65 1.16", "Ru8 -0.24 1.75 -1.85", "Ru9 5.16 1.68 -1.86", "Ru10 1.18 -0.68 -1.99", "C -0.12 2.10 0.02", "O -2.30 -1.19 1.09", "Ru -1.64 -0.68 -1.85", "Ru 1.11 -2.21 -4.05", "Ru 2.47 0.14 -4.05", "Ru 3.80 -0.67 -2.00", "Ru -0.22 0.12 -4.07", "Ru 2.46 -2.97 -2.00", "Ru -1.58 2.46 -4.05", "Ru 1.11 2.47 -4.04", "Ru -1.61 4.04 -2.00", "Ru 1.13 4.05 -1.99", "Ru 5.16 0.12 -4.05", "Ru 3.81 2.47 -4.05", "Ru 6.51 2.47 -4.05", "Ru 7.85 1.71 -2.00", "Ru 2.47 1.70 -2.00", "Ru 6.49 -0.66 -2.00", "Ru 3.80 4.04 -2.00", "Ru 6.53 4.03 -2.00", "Ru -0.23 -3.02 -2.00", "Ru 2.45 6.34 -2.00"]}, "run_times": ["the ground state of a slab in VASP, in PBEsol and then RPBE and then r²SCAN (73 atoms): 1,515 s on 16 vCPUs (AMD EPYC).", "a core hole of a slab in VASP, in PBEsol and then RPBE and then r²SCAN, 10 runs (73 atoms): 1,040 to 2,420 s each on 16 vCPUs (AMD EPYC, Intel Xeon)."]}